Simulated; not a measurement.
{"formula": "Fe3Sb(PO4)4", "space_group": "Pm", "property": "orbital make-up of the electronic states", "method": {"name": "r²SCAN+U (U = 2.5 eV on Fe), with Löwdin's projections of the states", "program": "our DFT code", "known_error": "In our tests on eleven compounds of Cr to Ni, VASP's U, which acts on other orbitals than our DFT code's, gave the d states 1 to 9 points more of the valence edge, in one made the lowest empty state another band's, and moved the d states' centre up by up to 0.4 eV and the anion's p down by up to 0.6 in the five where those were compared, while another choice of orbitals often changes a share by 10 to 60% of itself."}, "notes": ["Our DFT code projects the states on free atoms' orbitals, made orthogonal by Löwdin's method, and our own script averages over energy, so counts and shares are approximate.", "A shell's centre is the mean energy of the middle 80% of its filled states, over all its element's atoms, and its marks are the means around their 10% and 90% points. Its count includes its share of the bonds, so a formally empty shell has one too.", "Energies are from the Fermi level, and states are counted down to −12 eV, or −17 for Sb 5s. A shell may have gaps between its marks, so its centre is a mean and needn't be a level. Weight in a distant band can pull a mark far out, and the centre too.", "The U lowers the filled states of the shell that it acts on and raises the empty ones, so these figures depend on its size.", "Densities of states are of both spins, and are converged to about 5%, except beside narrow peaks and in dips. Those at the Fermi level are averaged over about 0.1 eV, so beside a steep edge they take in its tail.", "The rest of the states lies in shells that aren't named, such as most elements' outer s, or in no orbital, as between the atoms. Most metals' empty p shells aren't projected on, so their neighbours' counts and shares take in part of that weight.", "These states are calculated without spin–orbit coupling, which would split Sb 5p.", "The remaining notes are on the crystal's structure and ground state.", "r²SCAN+U can choose the wrong magnetic order, or give one to a crystal that really has none."], "caution": "Some of these results are doubtful; see the notes after them.", "values": {"filled_shells": {"Fe 3d": {"electrons_per_atom": 5.8, "centre_eV": -6.5, "lower_mark_eV": -9.3, "upper_mark_eV": -2.1}, "Sb 5s": {"electrons_per_atom": 1.4, "centre_eV": -7.87, "lower_mark_eV": -12.2, "upper_mark_eV": -0.2}, "Sb 5p": {"electrons_per_atom": 1.2, "centre_eV": -7.61, "lower_mark_eV": -10.2, "upper_mark_eV": -4.5}, "P 3p": {"electrons_per_atom": 1.0, "centre_eV": -7.26, "lower_mark_eV": -8.9, "upper_mark_eV": -4.5}, "O 2p": {"electrons_per_atom": 5.0, "centre_eV": -5.14, "lower_mark_eV": -8.8, "upper_mark_eV": -2.7}}, "states_at_the_fermi_level_per_eV_per_atom": 0.11, "mean_states_per_eV_per_atom_in_ranges_from_the_fermi_level": {"−1.5 to 0 eV": 0.056, "−0.3 to 0 eV": 0.14, "0 to 0.3 eV": 0.1, "0 to 1.5 eV": 0.25}, "shares_at_the_fermi_level_percent": {"O 2p": 38, "Sb 5s": 31, "Fe 3d": 21, "P 3p": 2, "Sb 5p": 1, "the rest": 7}, "states_at_the_fermi_level_per_eV_per_atom_of_its_element": {"Fe 3d": 0.19, "Sb 5s": 0.83, "Sb 5p": 0.017, "P 3p": 0.013, "O 2p": 0.062}}, "structure": {"cell": {"a": 4.868, "b": 5.973, "c": 9.956, "beta": 91.58}, "sites": [["Fe", "1a", 0, 0, 0], ["Fe", "1a", 0.391, 0, 0.5054], ["Fe", "1b", 0.5063, 0.5, 0.9547], ["Sb", "1b", 0.8834, 0.5, 0.4444], ["P", "1a", 0.5446, 0, 0.8254], ["P", "1a", 0.8392, 0, 0.3123], ["P", "1b", 0.0679, 0.5, 0.1276], ["P", "1b", 0.3242, 0.5, 0.6387], ["O", "1a", 0.1406, 0, 0.3468], ["O", "1a", 0.2385, 0, 0.8513], ["O", "1a", 0.5991, 0, 0.6774], ["O", "1a", 0.7892, 0, 0.1614], ["O", "1b", 0.1494, 0.5, 0.2775], ["O", "1b", 0.2901, 0.5, 0.7889], ["O", "1b", 0.6308, 0.5, 0.609], ["O", "1b", 0.7574, 0.5, 0.1088], ["O", "2c", 0.204, 0.2987, 0.0548], ["O", "2c", 0.1702, 0.3011, 0.5668], ["O", "2c", 0.6927, 0.2014, 0.8999], ["O", "2c", 0.6844, 0.199, 0.3817]], "relaxed_in": "r²SCAN+U (U = 2.5 eV on Fe)", "starting_structure": "a calculated one from the Materials Project"}, "ground_state": {"method": "r²SCAN+U", "program": "our DFT code", "energy_above_hull_meV_per_atom": 76, "magnetic_order": "antiferromagnetic", "kind_of_order_is_decided_in_this_method": false}, "notes_on_the_results": {"notes": ["What a shell has below the lowest energy that is counted, as in the 2s bands of N, O and F, is left out, so its count can be short. That limit may run through a band here, so the marks and centres of Sb 5p may depend on it.", "Within 1.5 eV of the Fermi level the density of states, per eV and atom and averaged over about 0.1 eV, is highest (0.82) at +0.60 eV. It stays above half of that from +0.43 to +0.72 eV. Unaveraged, it is under 0.002, as in a gap or a very light band, from about −1.63 to −0.68 eV.", "The remaining notes are on the crystal's structure and ground state.", "The magnetic order is undecided, since the lowest states are too close to rank with confidence.", "The electrons with a U may settle in several states, and this is the lowest that a search found in this cell.", "The ground state's Fermi level lies about 0.7 eV above a gap of about 0.9 eV, with 4 electrons between them for every 48 atoms.", "The crystal comes out as a metal with its U, which suits insulators: a U favours moments, and an order of charges or orbitals that would open a gap can be missed."]}, "run_times": {"this_property": ["Our DFT code, r²SCAN+U single point with density of states (48 atoms, 126 k-points, 616-point k-mesh for the density of states, spin-polarised): 13 min on 16 vCPUs (AMD EPYC)."]}}